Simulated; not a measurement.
{"formula": "Li3PmHo2Te6", "space_group": "C2/m", "property": "relaxed structure and formation energy", "method": {"name": "r²SCAN+rVV10", "program": "our DFT code"}, "notes": ["A learned potential took the relaxation's first steps, and DFT finished it. No distortion of lower symmetry was looked for, except any that an order of spins or orbitals brings, so the crystal may be unstable against one.", "The values with spin–orbit coupling rest on a further run, with no atom moved. All the others leave it out. In our tests on six compounds, our DFT code and VASP differed by 0.01 eV per atom on average in the coupling's effect on the formation energy.", "The hull is built from a list of measured and predicted phases of these elements, in the same method. Most of those were relaxed by a learned potential and then loosely by DFT, which in a few left the potential's cell as it was.", "The density takes Pm's mass number as 145.", "A label such as Li1 counts that element's sites, in the structure's order.", "The formation energy is relative to bcc Li, double hcp Pm, hcp Ho (taken without spin, though weak 5d moments would lower that metal by about 20 meV per atom in r²SCAN with 4f frozen) and trigonal Te.", "Our list of phases has no other structure of this formula, so none was compared.", "Pm and Ho are calculated as trivalent, with their 4f electrons held in the core, so those moments and levels are left out. Their PAW files are pslibrary's, regenerated with an added f projector that was set by agreement with VASP.", "Holding 4f in the core leaves false steps in formation energy from one lanthanide to the next. The energy above the hull mostly cancels these steps. A frozen 4f shell overstates the lanthanides' contraction. In our r²SCAN tests against measured cells, insulators' volumes were typically 2% too large with Pr or Nd and 1 to 2% too small with Dy to Tm, against 0.5% too large with Y, La or Lu.", "Promethium has no stable isotope, so this crystal is radioactive.", "Without spin–orbit coupling, a narrow gap in r²SCAN+rVV10 of a compound of Sb, Te, Hg or Tl can be too wide as well as too narrow.", "With spin–orbit coupling a gap in r²SCAN+rVV10 is usually too narrow, so it needn't be nearer the real one than the gap without.", "Its values with spin–orbit coupling are our DFT code's without it, plus the changes that VASP finds in r²SCAN, since our DFT code can't add it with our PAW files that hold 4f electrons in the core."], "structure": {"cell": {"a": 7.511, "b": 13.011, "c": 7.451, "beta": 109.59}, "sites": [["Li", "2a", 0, 0, 0], ["Li", "4g", 0, 0.3346, 0], ["Pm", "2d", 0, 0.5, 0.5], ["Ho", "4h", 0, 0.1668, 0.5], ["Te", "4i", 0.2445, 0, 0.7565], ["Te", "8j", 0.2445, 0.1704, 0.2443]], "relaxed_in": "r²SCAN+rVV10", "before_relaxation": {"source": "a calculated one from the Alexandria database", "space_group": "C2/m", "cell": {"a": 7.56, "b": 13.094, "c": 7.502, "beta": 109.65}, "sites": [["Li", "2a", 0, 0, 0], ["Li", "4g", 0, 0.3346, 0], ["Pm", "2d", 0, 0.5, 0.5], ["Ho", "4h", 0, 0.1668, 0.5], ["Te", "4i", 0.2453, 0, 0.7569], ["Te", "8j", 0.2443, 0.1701, 0.2438]]}}, "values": {"formation_energy_eV_per_atom": -1.521, "energy_above_hull_meV_per_atom": 0, "band_gap_eV": 1.17, "gap_is_direct": false, "least_direct_gap_eV": 1.83, "density_g_per_cm3": 6.11, "volume_Å3_per_atom": 28.58, "magnetic_order_without_4f_moments": "none", "formation_energy_with_spin_orbit_eV_per_atom": -1.507, "band_gap_with_spin_orbit_eV": 0.89, "least_direct_gap_with_spin_orbit_eV": 1.71, "dimensions_of_bonding": 3, "is_polar": false, "nearest_neighbours_Å": {"Li–Te": 2.98, "Ho–Te": 3.06, "Pm–Te": 3.13}, "neighbours": {"Li1": "6 Te (2 at 2.98 and 4 at 3.06 Å) [LiTe₆ octahedron]", "Li2": "6 Te (2 at 3.00, 2 at 3.05 and 2 at 3.06 Å) [LiTe₆ octahedron]", "Pm": "6 Te at 3.13 Å [PmTe₆ octahedron]", "Ho": "6 Te at 3.06 Å [HoTe₆ octahedron]", "Te1": "3 Li (1 at 2.98 and 2 at 3.05 Å), 2 Ho at 3.06 Å and 1 Pm at 3.13 Å", "Te2": "3 Li (1 at 3.00 and 2 at 3.06 Å), 2 Ho at 3.06 Å and 1 Pm at 3.13 Å"}, "lowest_mixture_of_other_formulas": [{"formula": "LiHoTe2", "space_group": "R-3m", "share_of_atoms": 0.667, "formation_energy_eV_per_atom": -1.518, "structure_is_by_analogy": true}, {"formula": "Pm2Te3", "space_group": "Pnma", "share_of_atoms": 0.208, "formation_energy_eV_per_atom": -1.732, "structure_is_by_analogy": true}, {"formula": "Li2Te", "space_group": "Fm-3m", "share_of_atoms": 0.125, "formation_energy_eV_per_atom": -1.178, "structure_is_from": "the Materials Project"}], "energy_above_that_mixture_meV_per_atom": -1}, "notes_on_the_results": {"notes": ["Through its 6 Te, each Li shares edges with 6 Li, 2 Pm and 4 Ho, and corners with 2 Pm and 4 Ho. Through its 6 Te, Pm shares edges with 6 Li and 6 Ho, and corners with 6 Li. Through its 6 Te, Ho shares edges with 6 Li, 3 Pm and 3 Ho, and corners with 6 Li.", "No moments survive from a start with parallel spins.", "The band gap is indirect, from Γ to the zone-boundary point k = (0.5, 0.5, −0.5). The least direct gap lies at a point near k = (0, 0.74, 0). Here k is in the reciprocal axes of the conventional cell.", "In VASP's r²SCAN, the gap with spin–orbit coupling is 0.93 eV, against 1.21 eV without it. Its band edges weren't searched for again with spin–orbit coupling, so its gap with that may be too wide."], "on_the_method": {"known_error": "On compounds with a large volume per atom in our tests, it missed measured formation enthalpies by 0.06 eV per atom and volumes by 1.7% on average. Its competing phases and elements may have used any of our builds. Put on one zero, their energies agreed within 0.13 meV per atom in nine of ten, but about one magnetic run in fifty ended in another state."}}, "run_times": {"relaxation_and_ground_state": ["The learned potential PET-OMat, first guess at the structure, which DFT may not use (12 atoms): 7 s on 4 vCPUs (AMD EPYC).", "Our DFT code, r²SCAN+rVV10 single point (12 atoms, 3×3×3 k-mesh, spin-polarised): 31 s on 4 vCPUs (Intel Xeon).", "Our DFT code, r²SCAN+rVV10 single point (12 atoms, 5×5×5 k-mesh): 5 s on 16 vCPUs (AMD EPYC).", "Our DFT code, r²SCAN+rVV10 relaxation (12 atoms, 3×3×3 k-mesh, 5 steps): 13 s on 16 vCPUs (Intel Xeon).", "Our DFT code, r²SCAN+rVV10 single point with band energies, 2 runs (12 atoms, 3×3×3 k-mesh): 8 s (bands at 28 k-points) and 15 s (bands at 77 k-points) on 16 vCPUs (Intel Xeon).", "Our DFT code, r²SCAN+rVV10 single point with band energies (12 atoms, 3×3×3 k-mesh, bands at 10 k-points): 20 s on 4 vCPUs (Intel Xeon)."]}}